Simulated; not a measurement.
{"formula": "AgAlGeSe4", "space_group": "I-4", "property": "electric field gradients and quadrupole couplings", "method": {"name": "r²SCAN+rVV10", "program": "dft", "known_error": "In our tests on 74 crystals, 83 quadrupole couplings of various elements lay typically 10% from the measured ones, and within 25% four times in five, though small ones can be far off."}, "notes": ["The gradients are for atoms at rest. Vzz is the tensor's principal value of largest size. A coupling is the size of eQVzz/h, for the isotope's tabulated quadrupole moment Q (Stone, IAEA, INDC(NDS)-0833, 2021).", "The remaining notes are on the crystal's structure and ground state.", "r²SCAN+rVV10 puts Cu's and Ag's filled d levels too high, so such a compound's gap is typically 0.6 to 1.1 eV too narrow, and can close."], "structure": {"cell": {"a": 5.898, "c": 10.236}, "sites": [["Ag", "2a", 0, 0, 0], ["Al", "2b", 0, 0, 0.5], ["Ge", "2c", 0, 0.5, 0.25], ["Se", "8g", 0.2313, 0.2355, 0.3632]], "relaxed_in": "r²SCAN+rVV10", "starting_structure": "a calculated one from the Alexandria database"}, "values": {"sites": {"Ag": {"Vzz_1e21_V_per_m2": 3.53, "asymmetry": 0.0}, "Al": {"Vzz_1e21_V_per_m2": -0.108, "asymmetry": 0.0, "Vzz_axis": "along c", "isotope": "27Al", "quadrupole_coupling_size_MHz": 0.384, "highest_NQR_line_MHz": 0.115}, "Ge": {"Vzz_1e21_V_per_m2": 1.47, "asymmetry": 0.0, "isotope": "73Ge", "quadrupole_coupling_size_MHz": 6.95, "highest_NQR_line_MHz": 1.16}, "Se": {"Vzz_1e21_V_per_m2": 29.1, "asymmetry": 0.63}}}, "ground_state": {"method": "r²SCAN+rVV10", "program": "dft", "energy_above_hull_meV_per_atom": 3, "magnetic_order": "none"}, "notes_on_the_results": {"notes": ["By Löwdin's projections, Al's p orbital along the axis of Vzz holds 0.56 electrons, and the two across it 0.56 each on average. These counts move charge from anions to cations, so they compare only between sites with like neighbours, and to about 0.03 electron. In our tests an imbalance of under 0.2 electron followed the gradient poorly."]}, "run_times": {"this_property": ["r²SCAN+rVV10 single point with electric field gradients (7 atoms, 245 k-points): 23 s on 4 vCPUs (AMD EPYC).", "r²SCAN+rVV10 single point (7 atoms, 245 k-points): 31 s on 4 vCPUs (AMD EPYC).", "Together these used 3.6 vCPU-minutes."]}}